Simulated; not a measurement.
{"material": "amorphous Tm₀.₈Y₀.₂O₁.₅ on GaN", "family": "amorphous insulators on GaN and silicon carbide", "design": {"channel": "GaN", "host": "Tm", "guest": "Y", "share": 0.2, "nitrogen": 0}, "what": "one periodic stack of partly crystallised Tm₀.₈Y₀.₂O₁.₅ and GaN(0001), with two interfaces", "formula": "Ga120Tm32Y8H18N120O69", "method": "Quenched from the melt with the learned potential PET-MAD, and partly relaxed in r²SCAN (our DFT code) with the channel's inner planes held. The barriers use this stack's line-up, HSE06 edges for the channel, and dielectric-dependent PBE0 edges for the vibrating glass. The channel is two mirrored halves, whose backs are capped with hydrogen and face each other across a gap.", "check_against_measurements": {"summary": "Barriers for holes were compared with 18 photoemission values from three groups, mostly of simple oxides on GaN. A change of insulator within one group's values was 0.63 eV off, against 1.03 eV for predicting no change, but among the metal oxides alone it was hardly better than predicting no change. Barriers for electrons failed the same check (1.6 eV off, no better than no change), and oxynitrides, the interface's own dipole and the other properties are unchecked.", "properties": {"barrier for holes": {"bar": "missed, with an error in a change of 0.63 eV, where 0.5 was allowed and predicting no change gives 1.03", "least_change_taken_as_resolved": "0.65 eV"}}, "failed": {"barrier for electrons": "an error in a change of 1.63 eV, against a bar of 0.50 and 1.60 for predicting no change"}}, "known_limit": "Against 12 measured cases on GaN and SiC, ten of this method's conduction edges were within about 0.8 eV, as often high as low. MgO's was about 3 eV too low, and that of an oxide of Al and Ti 1.5 eV too high. So a change in the barrier for electrons between insulators was no better than predicting none. Where our DFT code holds a lanthanide's 4f shell in the core, it uses pslibrary's PAW files with an added f projector. That projector was set by agreement with VASP, so a repeat in VASP isn't wholly independent.", "caveats": ["The learned potential treated Tm as Lu. DFT has Tm with its 4f shell in the core, so the edges leave out any 4f levels.", "By our own rule, a cell is partly crystallised if its cations' strongest Bragg peak is over half a perfect crystal's. Glassy ones have 0.15 to 0.4 of it, and some lie between.", "The hybrid's gaps of these glasses can miss those of real films by about 2 eV either way. Silica's is 9.9 eV against a measured 8.9 (Afanas'ev and Stesmans, 2000), and MgO's barriers on GaN are 2.3 eV for holes and 0.1 for electrons, against a measured 1.2 and 2.8 (Supardan and colleagues, 2019)."], "quench_ps": 13.8, "partly_crystallised": true, "strongest_bragg_peak_of_the_cations": 0.695, "barriers_ev": {"electrons": 1.047, "holes": 1.497}, "r2scan_gap_at_one_k_point_ev": 2.396, "largest_force_left_ev_angstrom": 0.089, "structure_from_learned_potential": {"lattice_angstrom": [[9.567, 5.524, 0.0], [-9.567, 5.524, 0.0], [0.0, 0.0, 45.025]], "sites_fractional": [["Ga", 0.9973, 0.5084, 0.6235], ["Ga", 0.1616, 0.8383, 0.6209], ["Ga", 0.9971, 0.0078, 0.6238], ["Ga", 0.1651, 0.3366, 0.6221], ["Ga", 0.3303, 0.67, 0.6201], ["Ga", 0.3332, 0.1687, 0.6244], ["Ga", 0.4986, 0.5039, 0.6237], ["Ga", 0.6638, 0.8371, 0.625], ["Ga", 0.4994, 0.0039, 0.6211], ["Ga", 0.6639, 0.3395, 0.6226], ["Ga", 0.8287, 0.6725, 0.623], ["Ga", 0.8281, 0.1709, 0.6239], ["N", 0.1627, 0.6709, 0.6079], ["N", 0.3316, 0.0027, 0.6081], ["N", 0.1651, 0.1698, 0.6092], ["N", 0.3312, 0.5022, 0.6084], ["N", 0.4999, 0.8367, 0.6084], ["N", 0.4964, 0.337, 0.609], ["N", 0.6634, 0.6714, 0.609], ["N", 0.8299, 0.0047, 0.6096], ["N", 0.6652, 0.1724, 0.6084], ["N", 0.8308, 0.5072, 0.6087], ["N", 0.9946, 0.8394, 0.609], ["N", 0.9973, 0.338, 0.6099], ["Ga", 0.1657, 0.6668, 0.5649], ["Ga", 0.3333, 0.0007, 0.5652], ["Ga", 0.1666, 0.1666, 0.5657], ["Ga", 0.3335, 0.4997, 0.5652], ["Ga", 0.5011, 0.8339, 0.5652], ["Ga", 0.4993, 0.3337, 0.5658], ["Ga", 0.6661, 0.6673, 0.5658], ["Ga", 0.8328, 0.0004, 0.5661], ["Ga", 0.667, 0.1677, 0.5653], ["Ga", 0.833, 0.501, 0.5655], ["Ga", 0.9987, 0.8341, 0.5655], ["Ga", 0.9994, 0.3338, 0.566], ["N", 0.0, 0.5, 0.5513], ["N", 0.1667, 0.8333, 0.5513], ["N", 0.0, 0.0, 0.5513], ["N", 0.1667, 0.3333, 0.5513], ["N", 0.3333, 0.6667, 0.5513], ["N", 0.3333, 0.1667, 0.5513], ["N", 0.5, 0.5, 0.5513], ["N", 0.6667, 0.8333, 0.5513], ["N", 0.5, 0.0, 0.5513], ["N", 0.6667, 0.3333, 0.5513], ["N", 0.8333, 0.6667, 0.5513], ["N", 0.8333, 0.1667, 0.5513], ["Ga", 0.0, 0.5, 0.5078], ["Ga", 0.1667, 0.8333, 0.5078], ["Ga", 0.0, 0.0, 0.5078], ["Ga", 0.1667, 0.3333, 0.5078], ["Ga", 0.3333, 0.6667, 0.5078], ["Ga", 0.3333, 0.1667, 0.5078], ["Ga", 0.5, 0.5, 0.5078], ["Ga", 0.6667, 0.8333, 0.5078], ["Ga", 0.5, 0.0, 0.5078], ["Ga", 0.6667, 0.3333, 0.5078], ["Ga", 0.8333, 0.6667, 0.5078], ["Ga", 0.8333, 0.1667, 0.5078], ["N", 0.1667, 0.6667, 0.4936], ["N", 0.3333, 1.0, 0.4936], ["N", 0.1667, 0.1667, 0.4936], ["N", 0.3333, 0.5, 0.4936], ["N", 0.5, 0.8333, 0.4936], ["N", 0.5, 0.3333, 0.4936], ["N", 0.6667, 0.6667, 0.4936], ["N", 0.8333, 1.0, 0.4936], ["N", 0.6667, 0.1667, 0.4936], ["N", 0.8333, 0.5, 0.4936], ["N", 0.0, 0.8333, 0.4936], ["N", 1.0, 0.3333, 0.4936], ["Ga", 0.1667, 0.6667, 0.4501], ["Ga", 0.3333, 1.0, 0.4501], ["Ga", 0.1667, 0.1667, 0.4501], ["Ga", 0.3333, 0.5, 0.4501], ["Ga", 0.5, 0.8333, 0.4501], ["Ga", 0.5, 0.3333, 0.4501], ["Ga", 0.6667, 0.6667, 0.4501], ["Ga", 0.8333, 1.0, 0.4501], ["Ga", 0.6667, 0.1667, 0.4501], ["Ga", 0.8333, 0.5, 0.4501], ["Ga", 0.0, 0.8333, 0.4501], ["Ga", 1.0, 0.3333, 0.4501], ["N", 0.0, 0.5, 0.4359], ["N", 0.1667, 0.8333, 0.4359], ["N", 0.0, 0.0, 0.4359], ["N", 0.1667, 0.3333, 0.4359], ["N", 0.3333, 0.6667, 0.4359], ["N", 0.3333, 0.1667, 0.4359], ["N", 0.5, 0.5, 0.4359], ["N", 0.6667, 0.8333, 0.4359], ["N", 0.5, 0.0, 0.4359], ["N", 0.6667, 0.3333, 0.4359], ["N", 0.8333, 0.6667, 0.4359], ["N", 0.8333, 0.1667, 0.4359], ["Ga", 0.0, 0.5, 0.3924], ["Ga", 0.1667, 0.8333, 0.3924], ["Ga", 0.0, 0.0, 0.3924], ["Ga", 0.1667, 0.3333, 0.3924], ["Ga", 0.3333, 0.6667, 0.3924], ["Ga", 0.3333, 0.1667, 0.3924], ["Ga", 0.5, 0.5, 0.3924], ["Ga", 0.6667, 0.8333, 0.3924], ["Ga", 0.5, 0.0, 0.3924], ["Ga", 0.6667, 0.3333, 0.3924], ["Ga", 0.8333, 0.6667, 0.3924], ["Ga", 0.8333, 0.1667, 0.3924], ["N", 0.1667, 0.6667, 0.3782], ["N", 0.3333, 1.0, 0.3782], ["N", 0.1667, 0.1667, 0.3782], ["N", 0.3333, 0.5, 0.3782], ["N", 0.5, 0.8333, 0.3782], ["N", 0.5, 0.3333, 0.3782], ["N", 0.6667, 0.6667, 0.3782], ["N", 0.8333, 1.0, 0.3782], ["N", 0.6667, 0.1667, 0.3782], ["N", 0.8333, 0.5, 0.3782], ["N", 0.0, 0.8333, 0.3782], ["N", 1.0, 0.3333, 0.3782], ["H", 0.3333, 1.0, 0.3556], ["H", 0.1667, 0.1667, 0.3556], ["H", 0.3333, 0.5, 0.3556], ["H", 0.5, 0.8333, 0.3556], ["H", 0.6667, 0.6667, 0.3556], ["H", 0.6667, 0.1667, 0.3556], ["H", 0.8333, 0.5, 0.3556], ["H", 0.0, 0.8333, 0.3556], ["H", 1.0, 0.3333, 0.3556], ["Ga", 0.005, 0.5041, 0.0009], ["Ga", 0.1788, 0.8362, 0.9977], ["Ga", 0.0029, 0.9998, 0.0075], ["Ga", 0.1665, 0.3326, 0.0021], ["Ga", 0.3425, 0.6662, 0.9989], ["Ga", 0.3385, 0.1665, 0.0001], ["Ga", 0.501, 0.4972, 0.0009], ["Ga", 0.671, 0.8363, 0.0014], ["Ga", 0.5048, 0.0002, 0.9996], ["Ga", 0.6658, 0.3304, 0.9962], ["Ga", 0.8303, 0.6607, 0.9959], ["Ga", 0.839, 0.1744, 0.0017], ["N", 0.1753, 0.6702, 0.0138], ["N", 0.3373, 0.0, 0.0141], ["N", 0.1706, 0.1655, 0.0154], ["N", 0.3351, 0.4986, 0.015], ["N", 0.5045, 0.8351, 0.0149], ["N", 0.5041, 0.3323, 0.0144], ["N", 0.6709, 0.6669, 0.0136], ["N", 0.8383, 0.0046, 0.0154], ["N", 0.6683, 0.1684, 0.014], ["N", 0.8322, 0.4979, 0.0127], ["N", 0.0027, 0.8295, 0.0114], ["N", 0.0041, 0.3384, 0.0159], ["Ga", 0.1686, 0.6672, 0.0571], ["Ga", 0.334, 0.9997, 0.0573], ["Ga", 0.1691, 0.1683, 0.0588], ["Ga", 0.3341, 0.5008, 0.0578], ["Ga", 0.4998, 0.8335, 0.0577], ["Ga", 0.5016, 0.3334, 0.0574], ["Ga", 0.6676, 0.6663, 0.0571], ["Ga", 0.8324, 0.0007, 0.0589], ["Ga", 0.666, 0.1675, 0.0572], ["Ga", 0.832, 0.4987, 0.0565], ["Ga", 0.0001, 0.8299, 0.0573], ["Ga", 0.0006, 0.3345, 0.0584], ["N", 0.0, 0.5, 0.0719], ["N", 0.1667, 0.8333, 0.0719], ["N", 0.0, 0.0, 0.0719], ["N", 0.1667, 0.3333, 0.0719], ["N", 0.3333, 0.6667, 0.0719], ["N", 0.3333, 0.1667, 0.0719], ["N", 0.5, 0.5, 0.0719], ["N", 0.6667, 0.8333, 0.0719], ["N", 0.5, 0.0, 0.0719], ["N", 0.6667, 0.3333, 0.0719], ["N", 0.8333, 0.6667, 0.0719], ["N", 0.8333, 0.1667, 0.0719], ["Ga", 0.0, 0.5, 0.1154], ["Ga", 0.1667, 0.8333, 0.1154], ["Ga", 0.0, 0.0, 0.1154], ["Ga", 0.1667, 0.3333, 0.1154], ["Ga", 0.3333, 0.6667, 0.1154], ["Ga", 0.3333, 0.1667, 0.1154], ["Ga", 0.5, 0.5, 0.1154], ["Ga", 0.6667, 0.8333, 0.1154], ["Ga", 0.5, 0.0, 0.1154], ["Ga", 0.6667, 0.3333, 0.1154], ["Ga", 0.8333, 0.6667, 0.1154], ["Ga", 0.8333, 0.1667, 0.1154], ["N", 0.1667, 0.6667, 0.1296], ["N", 0.3333, 1.0, 0.1296], ["N", 0.1667, 0.1667, 0.1296], ["N", 0.3333, 0.5, 0.1296], ["N", 0.5, 0.8333, 0.1296], ["N", 0.5, 0.3333, 0.1296], ["N", 0.6667, 0.6667, 0.1296], ["N", 0.8333, 1.0, 0.1296], ["N", 0.6667, 0.1667, 0.1296], ["N", 0.8333, 0.5, 0.1296], ["N", 0.0, 0.8333, 0.1296], ["N", 1.0, 0.3333, 0.1296], ["Ga", 0.1667, 0.6667, 0.173], ["Ga", 0.3333, 1.0, 0.173], ["Ga", 0.1667, 0.1667, 0.173], ["Ga", 0.3333, 0.5, 0.173], ["Ga", 0.5, 0.8333, 0.173], ["Ga", 0.5, 0.3333, 0.173], ["Ga", 0.6667, 0.6667, 0.173], ["Ga", 0.8333, 1.0, 0.173], ["Ga", 0.6667, 0.1667, 0.173], ["Ga", 0.8333, 0.5, 0.173], ["Ga", 0.0, 0.8333, 0.173], ["Ga", 1.0, 0.3333, 0.173], ["N", 0.0, 0.5, 0.1873], ["N", 0.1667, 0.8333, 0.1873], ["N", 0.0, 0.0, 0.1873], ["N", 0.1667, 0.3333, 0.1873], ["N", 0.3333, 0.6667, 0.1873], ["N", 0.3333, 0.1667, 0.1873], ["N", 0.5, 0.5, 0.1873], ["N", 0.6667, 0.8333, 0.1873], ["N", 0.5, 0.0, 0.1873], ["N", 0.6667, 0.3333, 0.1873], ["N", 0.8333, 0.6667, 0.1873], ["N", 0.8333, 0.1667, 0.1873], ["Ga", 0.0, 0.5, 0.2307], ["Ga", 0.1667, 0.8333, 0.2307], ["Ga", 0.0, 0.0, 0.2307], ["Ga", 0.1667, 0.3333, 0.2307], ["Ga", 0.3333, 0.6667, 0.2307], ["Ga", 0.3333, 0.1667, 0.2307], ["Ga", 0.5, 0.5, 0.2307], ["Ga", 0.6667, 0.8333, 0.2307], ["Ga", 0.5, 0.0, 0.2307], ["Ga", 0.6667, 0.3333, 0.2307], ["Ga", 0.8333, 0.6667, 0.2307], ["Ga", 0.8333, 0.1667, 0.2307], ["N", 0.1667, 0.6667, 0.2449], ["N", 0.3333, 1.0, 0.2449], ["N", 0.1667, 0.1667, 0.2449], ["N", 0.3333, 0.5, 0.2449], ["N", 0.5, 0.8333, 0.2449], ["N", 0.5, 0.3333, 0.2449], ["N", 0.6667, 0.6667, 0.2449], ["N", 0.8333, 1.0, 0.2449], ["N", 0.6667, 0.1667, 0.2449], ["N", 0.8333, 0.5, 0.2449], ["N", 0.0, 0.8333, 0.2449], ["N", 1.0, 0.3333, 0.2449], ["H", 0.3333, 1.0, 0.2676], ["H", 0.1667, 0.1667, 0.2676], ["H", 0.3333, 0.5, 0.2676], ["H", 0.5, 0.8333, 0.2676], ["H", 0.6667, 0.6667, 0.2676], ["H", 0.6667, 0.1667, 0.2676], ["H", 0.8333, 0.5, 0.2676], ["H", 0.0, 0.8333, 0.2676], ["H", 1.0, 0.3333, 0.2676], ["O", 0.3182, 0.6722, 0.6611], ["Tm", 0.3177, 0.3289, 0.9372], ["O", 0.9845, 0.5143, 0.664], ["Tm", 0.0016, 0.8511, 0.6893], ["O", 0.1384, 0.7977, 0.8381], ["Tm", 0.6129, 0.173, 0.6901], ["O", 0.1882, 0.3548, 0.7863], ["O", 0.3261, 0.1578, 0.6643], ["O", 0.6454, 0.3138, 0.9545], ["O", 0.574, 0.5088, 0.901], ["O", 0.4769, 0.6755, 0.7225], ["O", 0.4974, 0.5288, 0.6641], ["Tm", 0.293, 0.0061, 0.7496], ["O", 0.6623, 0.0765, 0.8403], ["O", 0.167, 0.5102, 0.7204], ["O", 0.9071, 0.1928, 0.7804], ["Tm", 0.2924, 0.7622, 0.815], ["Tm", 0.919, 0.8079, 0.7581], ["O", 0.907, 0.4428, 0.9018], ["O", 0.1192, 0.8302, 0.7754], ["O", 0.3853, 0.6744, 0.9591], ["Y", 0.1081, 0.6455, 0.747], ["O", 0.1607, 0.5596, 0.8383], ["O", 0.6581, 0.5127, 0.7194], ["O", 0.7856, 0.6711, 0.7919], ["Y", 0.5784, 0.6733, 0.9331], ["O", 0.8506, 0.1935, 0.9617], ["O", 0.7288, 0.8268, 0.8418], ["Tm", 0.0285, 0.6799, 0.9336], ["O", 0.4797, 0.4971, 0.7789], ["O", 0.4693, 0.163, 0.7237], ["O", 0.3092, 0.8404, 0.7268], ["O", 0.1704, 0.3439, 0.6643], ["Y", 0.837, 0.0302, 0.8148], ["Tm", 0.4998, 0.35, 0.7429], ["Y", 0.9975, 0.3549, 0.6893], ["O", 0.3397, 0.1688, 0.9598], ["O", 0.4946, 0.4861, 0.9603], ["Y", 0.5077, 0.8641, 0.7507], ["O", 0.9692, 0.2333, 0.8423], ["Tm", 0.7838, 0.2454, 0.754], ["Y", 0.72, 0.0257, 0.9333], ["O", 0.9386, 0.4671, 0.7752], ["O", 0.697, 0.8564, 0.9615], ["O", 0.2935, 0.174, 0.7744], ["O", 0.8267, 0.8483, 0.7188], ["Tm", 0.1908, 0.1828, 0.6902], ["O", 0.3162, 0.3533, 0.7228], ["Tm", 0.4783, 0.1438, 0.9294], ["Tm", 0.6071, 0.6892, 0.8064], ["Tm", 0.77, 0.4781, 0.8021], ["O", 0.2939, 0.6678, 0.775], ["O", 0.1954, 0.3889, 0.904], ["Y", 0.5268, 0.1453, 0.8158], ["O", 0.8163, 0.1734, 0.6654], ["O", 0.6725, 0.8459, 0.6658], ["O", 0.8305, 0.6441, 0.9544], ["Tm", 0.3607, 0.8055, 0.9298], ["O", 0.9879, 0.9904, 0.7877], ["O", 0.4215, 0.9634, 0.7872], ["O", 0.1504, 0.3082, 0.9622], ["O", 0.1511, 0.8389, 0.6622], ["Tm", 0.8625, 0.8329, 0.8753], ["O", 0.1246, 0.013, 0.7249], ["O", 0.4976, 0.001, 0.6623], ["O", 0.6391, 0.2873, 0.7773], ["O", 0.3195, 0.2011, 0.9014], ["Tm", 0.0259, 0.6131, 0.8655], ["O", 0.9961, 0.0207, 0.6659], ["Tm", 0.3188, 0.5104, 0.7539], ["O", 0.7324, 0.8682, 0.9021], ["O", 0.0177, 0.52, 0.9604], ["Tm", 0.1402, 0.969, 0.8181], ["Tm", 0.3204, 0.8402, 0.6808], ["O", 0.8692, 0.4308, 0.8374], ["Tm", 0.8006, 0.2606, 0.8707], ["O", 0.2004, 0.8342, 0.9564], ["Tm", 0.0856, 0.1674, 0.7583], ["Tm", 0.3554, 0.3271, 0.8089], ["Tm", 0.7315, 0.4684, 0.9199], ["Tm", 0.5858, 0.8769, 0.8694], ["O", 0.8967, 0.1742, 0.9004], ["O", 0.5112, 0.9996, 0.9585], ["O", 0.5331, 0.9886, 0.9032], ["Tm", 0.6495, 0.6779, 0.695], ["O", 0.4435, 0.7259, 0.8375], ["O", 0.4512, 0.7085, 0.9001], ["O", 0.8236, 0.6849, 0.6651], ["O", 0.6179, 0.2773, 0.8911], ["Y", 0.0147, 0.3545, 0.9332], ["Tm", 0.3327, 0.5266, 0.6872], ["Tm", 0.2987, 0.558, 0.8718], ["O", 0.817, 0.3436, 0.7137], ["O", 0.6651, 0.3471, 0.6632], ["Tm", 0.8151, 0.5125, 0.6904], ["O", 0.6687, 0.0493, 0.7254], ["O", 0.9964, 0.1841, 0.7172], ["Tm", 0.4736, 0.3351, 0.8714], ["O", 0.3048, 0.3785, 0.8513], ["O", 0.9665, 0.6906, 0.7219], ["O", 0.181, 0.6773, 0.9007], ["O", 0.9099, 0.6855, 0.8928], ["Tm", 0.0304, 0.3891, 0.8087], ["O", 0.3385, 0.1375, 0.8336], ["Tm", 0.812, 0.0136, 0.6945], ["O", 0.5717, 0.3862, 0.8268], ["O", 0.6567, 0.8676, 0.7833], ["O", 0.0239, 0.0064, 0.8531], ["Tm", 0.1042, 0.2115, 0.8736]]}, "structure_after_r2scan": {"lattice_angstrom": [[9.567, 5.524, 0.0], [-9.567, 5.524, 0.0], [0.0, 0.0, 45.025]], "sites_fractional": [["Ga", 0.9973, 0.5056, 0.6234], ["Ga", 0.1616, 0.8361, 0.6209], ["Ga", 0.9966, 0.0049, 0.6239], ["Ga", 0.1649, 0.3336, 0.622], ["Ga", 0.3301, 0.6671, 0.6197], ["Ga", 0.334, 0.1667, 0.6239], ["Ga", 0.4985, 0.5015, 0.6235], ["Ga", 0.6633, 0.8345, 0.6249], ["Ga", 0.4982, 0.0009, 0.621], ["Ga", 0.6633, 0.3367, 0.6226], ["Ga", 0.8281, 0.6696, 0.6231], ["Ga", 0.8268, 0.1674, 0.6238], ["N", 0.1627, 0.6689, 0.6078], ["N", 0.3311, 0.0003, 0.6079], ["N", 0.165, 0.1671, 0.6091], ["N", 0.3309, 0.4995, 0.6083], ["N", 0.4996, 0.8342, 0.6082], ["N", 0.497, 0.3356, 0.6088], ["N", 0.6633, 0.6692, 0.609], ["N", 0.8297, 0.0023, 0.6096], ["N", 0.6641, 0.1696, 0.6085], ["N", 0.8308, 0.5046, 0.6088], ["N", 0.9944, 0.837, 0.6091], ["N", 0.9967, 0.3352, 0.6099], ["Ga", 0.1656, 0.6667, 0.5649], ["Ga", 0.3333, 0.0005, 0.5651], ["Ga", 0.1666, 0.1663, 0.5658], ["Ga", 0.3335, 0.4994, 0.5652], ["Ga", 0.5011, 0.8338, 0.5652], ["Ga", 0.4994, 0.3336, 0.5657], ["Ga", 0.6662, 0.6672, 0.5659], ["Ga", 0.8328, 0.0001, 0.5661], ["Ga", 0.6668, 0.1674, 0.5654], ["Ga", 0.833, 0.5008, 0.5657], ["Ga", 0.9986, 0.8339, 0.5656], ["Ga", 0.9993, 0.3335, 0.566], ["N", 0.0, 0.5, 0.5513], ["N", 0.1667, 0.8333, 0.5513], ["N", 0.0, 0.0, 0.5513], ["N", 0.1667, 0.3333, 0.5513], ["N", 0.3333, 0.6667, 0.5513], ["N", 0.3333, 0.1667, 0.5513], ["N", 0.5, 0.5, 0.5513], ["N", 0.6667, 0.8333, 0.5513], ["N", 0.5, 0.0, 0.5513], ["N", 0.6667, 0.3333, 0.5513], ["N", 0.8333, 0.6667, 0.5513], ["N", 0.8333, 0.1667, 0.5513], ["Ga", 0.0, 0.5, 0.5078], ["Ga", 0.1667, 0.8333, 0.5078], ["Ga", 0.0, 0.0, 0.5078], ["Ga", 0.1667, 0.3333, 0.5078], ["Ga", 0.3333, 0.6667, 0.5078], ["Ga", 0.3333, 0.1667, 0.5078], ["Ga", 0.5, 0.5, 0.5078], ["Ga", 0.6667, 0.8333, 0.5078], ["Ga", 0.5, 0.0, 0.5078], ["Ga", 0.6667, 0.3333, 0.5078], ["Ga", 0.8333, 0.6667, 0.5078], ["Ga", 0.8333, 0.1667, 0.5078], ["N", 0.1667, 0.6667, 0.4936], ["N", 0.3333, 1.0, 0.4936], ["N", 0.1667, 0.1667, 0.4936], ["N", 0.3333, 0.5, 0.4936], ["N", 0.5, 0.8333, 0.4936], ["N", 0.5, 0.3333, 0.4936], ["N", 0.6667, 0.6667, 0.4936], ["N", 0.8333, 1.0, 0.4936], ["N", 0.6667, 0.1667, 0.4936], ["N", 0.8333, 0.5, 0.4936], ["N", 0.0, 0.8333, 0.4936], ["N", 1.0, 0.3333, 0.4936], ["Ga", 0.1667, 0.6667, 0.4501], ["Ga", 0.3333, 1.0, 0.4501], ["Ga", 0.1667, 0.1667, 0.4501], ["Ga", 0.3333, 0.5, 0.4501], ["Ga", 0.5, 0.8333, 0.4501], ["Ga", 0.5, 0.3333, 0.4501], ["Ga", 0.6667, 0.6667, 0.4501], ["Ga", 0.8333, 1.0, 0.4501], ["Ga", 0.6667, 0.1667, 0.4501], ["Ga", 0.8333, 0.5, 0.4501], ["Ga", 0.0, 0.8333, 0.4501], ["Ga", 1.0, 0.3333, 0.4501], ["N", 0.0, 0.5, 0.4359], ["N", 0.1667, 0.8333, 0.4359], ["N", 0.0, 0.0, 0.4359], ["N", 0.1667, 0.3333, 0.4359], ["N", 0.3333, 0.6667, 0.4359], ["N", 0.3333, 0.1667, 0.4359], ["N", 0.5, 0.5, 0.4359], ["N", 0.6667, 0.8333, 0.4359], ["N", 0.5, 0.0, 0.4359], ["N", 0.6667, 0.3333, 0.4359], ["N", 0.8333, 0.6667, 0.4359], ["N", 0.8333, 0.1667, 0.4359], ["Ga", 0.0, 0.5, 0.3924], ["Ga", 0.1667, 0.8333, 0.3924], ["Ga", 0.0, 0.0, 0.3924], ["Ga", 0.1667, 0.3333, 0.3924], ["Ga", 0.3333, 0.6667, 0.3924], ["Ga", 0.3333, 0.1667, 0.3924], ["Ga", 0.5, 0.5, 0.3924], ["Ga", 0.6667, 0.8333, 0.3924], ["Ga", 0.5, 0.0, 0.3924], ["Ga", 0.6667, 0.3333, 0.3924], ["Ga", 0.8333, 0.6667, 0.3924], ["Ga", 0.8333, 0.1667, 0.3924], ["N", 0.1667, 0.6667, 0.3782], ["N", 0.3333, 1.0, 0.3782], ["N", 0.1667, 0.1667, 0.3782], ["N", 0.3333, 0.5, 0.3782], ["N", 0.5, 0.8333, 0.3782], ["N", 0.5, 0.3333, 0.3782], ["N", 0.6667, 0.6667, 0.3782], ["N", 0.8333, 1.0, 0.3782], ["N", 0.6667, 0.1667, 0.3782], ["N", 0.8333, 0.5, 0.3782], ["N", 0.0, 0.8333, 0.3782], ["N", 1.0, 0.3333, 0.3782], ["H", 0.3333, 1.0, 0.3556], ["H", 0.1667, 0.1667, 0.3556], ["H", 0.3333, 0.5, 0.3556], ["H", 0.5, 0.8333, 0.3556], ["H", 0.6667, 0.6667, 0.3556], ["H", 0.6667, 0.1667, 0.3556], ["H", 0.8333, 0.5, 0.3556], ["H", 0.0, 0.8333, 0.3556], ["H", 1.0, 0.3333, 0.3556], ["Ga", 0.0045, 0.5022, 0.0011], ["Ga", 0.1785, 0.8342, 0.9977], ["Ga", 0.0022, 0.9981, 0.0072], ["Ga", 0.1666, 0.3314, 0.0018], ["Ga", 0.3421, 0.6638, 0.9992], ["Ga", 0.3379, 0.1651, 0.9995], ["Ga", 0.4995, 0.4944, 0.0013], ["Ga", 0.6703, 0.8329, 0.0016], ["Ga", 0.5048, 0.997, 0.0005], ["Ga", 0.6661, 0.3286, 0.9972], ["Ga", 0.8279, 0.6574, 0.9961], ["Ga", 0.8381, 0.1717, 0.0018], ["N", 0.1752, 0.6687, 0.0138], ["N", 0.3372, 0.999, 0.014], ["N", 0.1705, 0.1639, 0.015], ["N", 0.3344, 0.4965, 0.0153], ["N", 0.5042, 0.8321, 0.0153], ["N", 0.5033, 0.3296, 0.0146], ["N", 0.6697, 0.6641, 0.0139], ["N", 0.8375, 0.0021, 0.0155], ["N", 0.6683, 0.1665, 0.0144], ["N", 0.8321, 0.4963, 0.0131], ["N", 0.0019, 0.8275, 0.0112], ["N", 0.0036, 0.3363, 0.0158], ["Ga", 0.1686, 0.6671, 0.0571], ["Ga", 0.3339, 0.9998, 0.0572], ["Ga", 0.1692, 0.1682, 0.0585], ["Ga", 0.3338, 0.5005, 0.0579], ["Ga", 0.4998, 0.8331, 0.0579], ["Ga", 0.5012, 0.3328, 0.0574], ["Ga", 0.6674, 0.6659, 0.0572], ["Ga", 0.8323, 0.0005, 0.0588], ["Ga", 0.6662, 0.1674, 0.0574], ["Ga", 0.832, 0.4987, 0.0566], ["Ga", 0.0, 0.8295, 0.0571], ["Ga", 0.0006, 0.3343, 0.0583], ["N", 0.0, 0.5, 0.0719], ["N", 0.1667, 0.8333, 0.0719], ["N", 0.0, 0.0, 0.0719], ["N", 0.1667, 0.3333, 0.0719], ["N", 0.3333, 0.6667, 0.0719], ["N", 0.3333, 0.1667, 0.0719], ["N", 0.5, 0.5, 0.0719], ["N", 0.6667, 0.8333, 0.0719], ["N", 0.5, 0.0, 0.0719], ["N", 0.6667, 0.3333, 0.0719], ["N", 0.8333, 0.6667, 0.0719], ["N", 0.8333, 0.1667, 0.0719], ["Ga", 0.0, 0.5, 0.1154], ["Ga", 0.1667, 0.8333, 0.1154], ["Ga", 0.0, 0.0, 0.1154], ["Ga", 0.1667, 0.3333, 0.1154], ["Ga", 0.3333, 0.6667, 0.1154], ["Ga", 0.3333, 0.1667, 0.1154], ["Ga", 0.5, 0.5, 0.1154], ["Ga", 0.6667, 0.8333, 0.1154], ["Ga", 0.5, 0.0, 0.1154], ["Ga", 0.6667, 0.3333, 0.1154], ["Ga", 0.8333, 0.6667, 0.1154], ["Ga", 0.8333, 0.1667, 0.1154], ["N", 0.1667, 0.6667, 0.1296], ["N", 0.3333, 1.0, 0.1296], ["N", 0.1667, 0.1667, 0.1296], ["N", 0.3333, 0.5, 0.1296], ["N", 0.5, 0.8333, 0.1296], ["N", 0.5, 0.3333, 0.1296], ["N", 0.6667, 0.6667, 0.1296], ["N", 0.8333, 1.0, 0.1296], ["N", 0.6667, 0.1667, 0.1296], ["N", 0.8333, 0.5, 0.1296], ["N", 0.0, 0.8333, 0.1296], ["N", 1.0, 0.3333, 0.1296], ["Ga", 0.1667, 0.6667, 0.173], ["Ga", 0.3333, 1.0, 0.173], ["Ga", 0.1667, 0.1667, 0.173], ["Ga", 0.3333, 0.5, 0.173], ["Ga", 0.5, 0.8333, 0.173], ["Ga", 0.5, 0.3333, 0.173], ["Ga", 0.6667, 0.6667, 0.173], ["Ga", 0.8333, 1.0, 0.173], ["Ga", 0.6667, 0.1667, 0.173], ["Ga", 0.8333, 0.5, 0.173], ["Ga", 0.0, 0.8333, 0.173], ["Ga", 1.0, 0.3333, 0.173], ["N", 0.0, 0.5, 0.1873], ["N", 0.1667, 0.8333, 0.1873], ["N", 0.0, 0.0, 0.1873], ["N", 0.1667, 0.3333, 0.1873], ["N", 0.3333, 0.6667, 0.1873], ["N", 0.3333, 0.1667, 0.1873], ["N", 0.5, 0.5, 0.1873], ["N", 0.6667, 0.8333, 0.1873], ["N", 0.5, 0.0, 0.1873], ["N", 0.6667, 0.3333, 0.1873], ["N", 0.8333, 0.6667, 0.1873], ["N", 0.8333, 0.1667, 0.1873], ["Ga", 0.0, 0.5, 0.2307], ["Ga", 0.1667, 0.8333, 0.2307], ["Ga", 0.0, 0.0, 0.2307], ["Ga", 0.1667, 0.3333, 0.2307], ["Ga", 0.3333, 0.6667, 0.2307], ["Ga", 0.3333, 0.1667, 0.2307], ["Ga", 0.5, 0.5, 0.2307], ["Ga", 0.6667, 0.8333, 0.2307], ["Ga", 0.5, 0.0, 0.2307], ["Ga", 0.6667, 0.3333, 0.2307], ["Ga", 0.8333, 0.6667, 0.2307], ["Ga", 0.8333, 0.1667, 0.2307], ["N", 0.1667, 0.6667, 0.2449], ["N", 0.3333, 1.0, 0.2449], ["N", 0.1667, 0.1667, 0.2449], ["N", 0.3333, 0.5, 0.2449], ["N", 0.5, 0.8333, 0.2449], ["N", 0.5, 0.3333, 0.2449], ["N", 0.6667, 0.6667, 0.2449], ["N", 0.8333, 1.0, 0.2449], ["N", 0.6667, 0.1667, 0.2449], ["N", 0.8333, 0.5, 0.2449], ["N", 0.0, 0.8333, 0.2449], ["N", 1.0, 0.3333, 0.2449], ["H", 0.3333, 1.0, 0.2676], ["H", 0.1667, 0.1667, 0.2676], ["H", 0.3333, 0.5, 0.2676], ["H", 0.5, 0.8333, 0.2676], ["H", 0.6667, 0.6667, 0.2676], ["H", 0.6667, 0.1667, 0.2676], ["H", 0.8333, 0.5, 0.2676], ["H", 0.0, 0.8333, 0.2676], ["H", 1.0, 0.3333, 0.2676], ["O", 0.3169, 0.6636, 0.6605], ["Tm", 0.3166, 0.3265, 0.9356], ["O", 0.9858, 0.5078, 0.664], ["Tm", 0.001, 0.8448, 0.6894], ["O", 0.1278, 0.7857, 0.8385], ["Tm", 0.6085, 0.1649, 0.6899], ["O", 0.1827, 0.3413, 0.7862], ["O", 0.3323, 0.1575, 0.6638], ["O", 0.6466, 0.3076, 0.9557], ["O", 0.541, 0.4755, 0.9033], ["O", 0.4739, 0.6651, 0.7226], ["O", 0.4966, 0.5216, 0.664], ["Tm", 0.289, 0.9941, 0.7496], ["O", 0.6542, 0.0632, 0.841], ["O", 0.164, 0.5003, 0.7202], ["O", 0.9013, 0.1786, 0.7809], ["Tm", 0.2842, 0.7511, 0.8151], ["Tm", 0.9105, 0.7911, 0.7584], ["O", 0.8961, 0.4288, 0.9021], ["O", 0.113, 0.8156, 0.7756], ["O", 0.3855, 0.6699, 0.9595], ["Y", 0.1032, 0.6333, 0.7475], ["O", 0.1537, 0.5492, 0.8389], ["O", 0.6606, 0.5079, 0.7197], ["O", 0.7787, 0.6584, 0.7928], ["Y", 0.5732, 0.6639, 0.9337], ["O", 0.8489, 0.1846, 0.9618], ["O", 0.7221, 0.8119, 0.8425], ["Tm", 0.0228, 0.6747, 0.9343], ["O", 0.4752, 0.4822, 0.7787], ["O", 0.4649, 0.154, 0.7241], ["O", 0.3053, 0.8277, 0.7274], ["O", 0.1687, 0.3353, 0.6641], ["Y", 0.8361, 0.0176, 0.8155], ["Tm", 0.5026, 0.3458, 0.7426], ["Y", 0.9954, 0.3453, 0.689], ["O", 0.3395, 0.166, 0.9588], ["O", 0.4924, 0.4803, 0.9611], ["Y", 0.5045, 0.8529, 0.7508], ["O", 0.9577, 0.2205, 0.8428], ["Tm", 0.7809, 0.2346, 0.754], ["Y", 0.7211, 0.0153, 0.9336], ["O", 0.9328, 0.4537, 0.7756], ["O", 0.697, 0.8468, 0.9618], ["O", 0.2741, 0.1465, 0.7774], ["O", 0.8252, 0.8405, 0.7186], ["Tm", 0.1936, 0.1757, 0.6901], ["O", 0.315, 0.3428, 0.7231], ["Tm", 0.4834, 0.1333, 0.9324], ["Tm", 0.5986, 0.6757, 0.8071], ["Tm", 0.763, 0.4648, 0.8028], ["O", 0.2879, 0.6554, 0.7755], ["O", 0.1863, 0.3842, 0.9038], ["Y", 0.5232, 0.1323, 0.8158], ["O", 0.8133, 0.1656, 0.6652], ["O", 0.6719, 0.8392, 0.6656], ["O", 0.8224, 0.6353, 0.9547], ["Tm", 0.3564, 0.7954, 0.9295], ["O", 0.9779, 0.9732, 0.7871], ["O", 0.4151, 0.9516, 0.7875], ["O", 0.1533, 0.3107, 0.962], ["O", 0.1515, 0.835, 0.662], ["Tm", 0.8622, 0.8261, 0.8753], ["O", 0.1244, 0.0058, 0.7245], ["O", 0.494, 0.9927, 0.662], ["O", 0.633, 0.2754, 0.7773], ["O", 0.2755, 0.1845, 0.8987], ["Tm", 0.017, 0.5995, 0.8659], ["O", 0.9964, 0.0154, 0.6659], ["Tm", 0.3133, 0.4983, 0.754], ["O", 0.7281, 0.8558, 0.9021], ["O", 0.0152, 0.516, 0.9607], ["Tm", 0.1368, 0.9596, 0.817], ["Tm", 0.3177, 0.8298, 0.6811], ["O", 0.8617, 0.4161, 0.838], ["Tm", 0.7951, 0.2458, 0.8711], ["O", 0.1993, 0.8305, 0.9564], ["Tm", 0.0785, 0.1522, 0.7583], ["Tm", 0.3487, 0.3135, 0.8088], ["Tm", 0.721, 0.4577, 0.9194], ["Tm", 0.5806, 0.8652, 0.8694], ["O", 0.8942, 0.1629, 0.9011], ["O", 0.5119, 0.9905, 0.9596], ["O", 0.5325, 0.9773, 0.9042], ["Tm", 0.648, 0.6709, 0.695], ["O", 0.4381, 0.7141, 0.8372], ["O", 0.4451, 0.6972, 0.9001], ["O", 0.8227, 0.678, 0.6651], ["O", 0.6044, 0.2602, 0.8927], ["Y", 0.0099, 0.3489, 0.9334], ["Tm", 0.3301, 0.5182, 0.6869], ["Tm", 0.2947, 0.5453, 0.8713], ["O", 0.8144, 0.3337, 0.7134], ["O", 0.6652, 0.3409, 0.663], ["Tm", 0.817, 0.5057, 0.6903], ["O", 0.6627, 0.0385, 0.7252], ["O", 0.9933, 0.1767, 0.7172], ["Tm", 0.4531, 0.3043, 0.8713], ["O", 0.2951, 0.3647, 0.8507], ["O", 0.9667, 0.6819, 0.7216], ["O", 0.1714, 0.6696, 0.9014], ["O", 0.8937, 0.6678, 0.8933], ["Tm", 0.0247, 0.3754, 0.8093], ["O", 0.3373, 0.1231, 0.8349], ["Tm", 0.8097, 0.0065, 0.6947], ["O", 0.5646, 0.3748, 0.8277], ["O", 0.6502, 0.8542, 0.7839], ["O", 0.0144, 0.999, 0.8506], ["Tm", 0.1003, 0.2001, 0.8751]]}, "definitions": "The barrier for holes is the channel's valence edge less the insulator's, and that for electrons is the insulator's conduction edge less the channel's. By our own rule, the glass's valence edge passes over one filled level for every 20 anions, which in oxides usually puts it 0.2 to 0.7 eV under the highest, and with nitrogen can put it further. Its conduction edge passes over up to as many empty levels that are spread over fewer than ten atoms.", "run_times": ["r²SCAN and HSE06 on the channel's crystal in our DFT code (4 atoms): 11 s on 16 vCPUs (Intel Xeon).", "melt, quench and vibrations of the glass with PET-MAD, 6 runs (100 atoms): 1,908 to 2,593 s each on 4 vCPUs (AMD EPYC).", "r²SCAN relaxation of the glass in our DFT code, 6 runs (100 atoms): 196 to 420 s each on 16 vCPUs (AMD EPYC).", "levels of the glass in our DFT code, once with HSE06 and twice with dielectric-dependent PBE0, 6 runs (100 atoms): 284 to 430 s each on 16 vCPUs (AMD EPYC, Intel Xeon).", "melt and quench of the insulator on the channel with PET-MAD, 10 runs (277 atoms): 688 to 2,051 s each on 16 vCPUs (AMD EPYC, Intel Xeon).", "r²SCAN relaxation of the stack in our DFT code, 10 runs (367 atoms): 406 to 1,724 s each on 16 vCPUs (AMD EPYC, Intel Xeon)."]}